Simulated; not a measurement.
{"formula": "Ca5Y", "space_group": "P2/m", "property": "relaxed structure and formation energy", "method": {"name": "r²SCAN", "program": "dft", "known_error": "On alloys and other crystals with few anions or none in our tests, it missed measured formation enthalpies by 0.05 eV per atom and volumes by 1.5% on average. Its competing phases and elements may have used any of our builds. Put on one zero, their energies agreed within 0.13 meV per atom in nine of ten, but about one magnetic run in fifty ended in another state."}, "notes": ["A learned potential took the relaxation's first steps, and DFT finished it. No distortion of lower symmetry was looked for, except any that an order of spins or orbitals brings, so the crystal may be unstable against one.", "The hull is built from a list of measured and predicted phases of these elements, in the same method. Most of those were relaxed by a learned potential and then loosely by DFT, which in a few left the potential's cell as it was.", "In our tests the cohesive energies of 22 transition metals missed by 0.4 eV per atom on average, and a compound carries its elements' errors in proportion.", "The states at the Fermi level are averaged over about 0.1 eV.", "A label such as Ca1 counts that element's sites, in the structure's order.", "The formation energy is relative to fcc Ca and hcp Y (ferromagnetic in r²SCAN, unlike the real metal; the moments lower that metal by about 40 meV per Y atom)."], "caution": "Some of these results are doubtful; see the notes after them.", "values": {"formation_energy_eV_per_atom": 0.066, "energy_above_hull_meV_per_atom": 66, "cohesive_energy_eV_per_atom": 2.36, "band_gap_eV": 0.0, "states_at_fermi_level_per_eV_per_atom": 0.86, "unenhanced_sommerfeld_coefficient_mJ_per_K2_per_mol_of_atoms": 2.03, "density_g_per_cm3": 1.94, "volume_Å3_per_atom": 41.19, "magnetic_order": "antiferromagnetic", "kind_of_order_is_decided_in_this_method": true, "net_moment_μB_per_formula_unit": 0.0, "dimensions_of_bonding": 3, "is_polar": false, "nearest_neighbours_Å": {"Ca–Y": 3.77, "Ca–Ca": 3.8}, "neighbours": {"Ca1 and Ca2": "8 Ca at 3.81 to 3.89 Å and 4 Y at 3.86 to 3.87 Å [cuboctahedron]", "Ca3 and Ca4": "2 Y at 3.77 to 3.82 Å and 10 Ca at 3.80 to 4.09 Å [anticuboctahedron]", "Ca5 and Ca6": "11 Ca at 3.80 to 3.98 Å and 1 Y at 3.83 to 3.87 Å [anticuboctahedron]", "Y": "10 Ca at 3.77 to 3.87 Å and 2 Y at 3.89 Å [cuboctahedron]"}, "lowest_mixture_of_other_formulas": [{"formula": "Ca", "share_of_atoms": 0.833}, {"formula": "Y", "share_of_atoms": 0.167}], "energy_above_that_mixture_meV_per_atom": 66}, "structure": {"cell": {"a": 9.774, "b": 3.888, "c": 13.365, "beta": 103.3}, "sites": [["Ca", "1a", 0, 0, 0], ["Ca", "1c", 0, 0, 0.5], ["Ca", "2m", 0.3219, 0, 0.3843], ["Ca", "2m", 0.327, 0, 0.8825], ["Ca", "2n", 0.3291, 0.5, 0.1392], ["Ca", "2n", 0.3308, 0.5, 0.6385], ["Y", "2n", 0.0014, 0.5, 0.2504]], "relaxed_in": "r²SCAN", "before_relaxation": {"source": "a calculated one from the Alexandria database", "space_group": "Cmmm", "cell": {"a": 6.212, "b": 18.68, "c": 4.066}, "sites": [["Ca", "2a", 0, 0, 0], ["Ca", "4i", 0, 0.3401, 0], ["Ca", "4j", 0, 0.1669, 0.5], ["Y", "2c", 0.5, 0, 0.5]]}}, "notes_on_the_results": {"notes": ["The crystal's relaxation began in space group Cmmm with 6 atoms in the primitive cell, and didn't keep that symmetry.", "Another structure of this formula, one from Alexandria in space group P4/mmm, lies 12 meV per atom below the crystal. That structure has a formation energy of 0.054 eV per atom and 41.1 Å³ per atom, and is listed with 6 atoms in its primitive cell. On its own mesh of k-points, that structure's gap is zero in r²SCAN.", "DFT often gives a metal weak moments that the real one lacks, so this one's may not be real.", "Against the structure on which the magnetic orders were first compared, the lowest one's relaxation strains the crystal by up to 6.1% and shifts atoms by up to 0.76 Å."]}, "run_times": {"relaxation_and_ground_state": ["The learned potential PET-MAD, first guess at the structure, which DFT may not use (6 atoms): 8 s on 4 vCPUs (AMD EPYC).", "r²SCAN single point, 13 runs: from 14 s (6 atoms, 128 k-points, light settings) to 49 s (6 atoms, 128 k-points, spin-polarised, light settings) on 4 vCPUs (Intel Xeon), summing to 7.8 min.", "r²SCAN single point, 12 runs (spin-polarised, light settings): from 12 s (6 atoms, 384 k-points) to 3.3 min (24 atoms, 96 k-points) on 16 vCPUs, summing to 9.1 min.", "r²SCAN relaxation, 15 runs (spin-polarised): from 31 s (6 atoms, 360 k-points, 4 steps) to 8.5 min (24 atoms, 40 k-points, 9 steps) on 16 vCPUs (Intel Xeon), summing to 47 min.", "r²SCAN single point with band energies (24 atoms, 144 k-points, bands at 90 k-points, spin-polarised): 6.6 min on 16 vCPUs (Intel Xeon).", "Together these used 17 vCPU-hours."]}}